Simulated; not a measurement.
{"formula": "Na4P3", "space_group": "Cmcm", "property": "relaxed structure and formation energy", "method": {"name": "r²SCAN", "program": "dft", "known_error": "On compounds other than oxides and halides in our tests, it missed measured formation enthalpies by 0.06 eV per atom and volumes by 1.6% on average. Its competing phases and elements may have used any of our builds. Put on one zero, their energies agreed within 0.13 meV per atom in nine of ten, but about one magnetic run in fifty ended in another state."}, "notes": ["A learned potential took the relaxation's first steps, and DFT finished it. No distortion of lower symmetry was looked for, except any that an order of spins or orbitals brings, so the crystal may be unstable against one.", "The hull is built from a list of measured and predicted phases of these elements, in the same method. Most of those were relaxed by a learned potential and then loosely by DFT, which in a few left the potential's cell as it was.", "The states at the Fermi level are averaged over about 0.1 eV.", "A label such as Na1 counts that element's sites, in the structure's order.", "The formation energy is relative to bcc Na and black P (measured enthalpies usually start from red P or else from white P, which lies higher).", "Our list of phases has no other structure of this formula, so none was compared."], "values": {"formation_energy_eV_per_atom": -0.507, "energy_above_hull_meV_per_atom": 3, "cohesive_energy_eV_per_atom": 2.57, "band_gap_eV": 0.0, "states_at_fermi_level_per_eV_per_atom": 0.14, "unenhanced_sommerfeld_coefficient_mJ_per_K2_per_mol_of_atoms": 0.32, "density_g_per_cm3": 2.02, "volume_Å3_per_atom": 21.72, "magnetic_order": "none", "dimensions_of_bonding": 3, "is_polar": false, "nearest_neighbours_Å": {"P–P": 2.17, "Na–P": 2.91}, "neighbours": {"Na1": "4 P at 2.91 Å [NaP₄ square, angles 82 to 98°]", "Na2": "7 P (1 at 2.97 and 6 at 3.01 Å)", "Na3": "6 P at 2.97 to 3.22 Å", "P1": "2 P at 2.17 Å (116° apart) and 7 Na (1 at 2.97, 2 at 3.01 and 4 at 3.07 Å)", "P2": "1 P at 2.17 Å and 8 Na at 2.91 to 3.22 Å"}, "shortest_distances_of_other_pairs_Å": {"Na–Na": 3.32}, "lowest_mixture_of_other_formulas": [{"formula": "Na5P4", "space_group": "C2/m", "share_of_atoms": 0.918, "formation_energy_eV_per_atom": -0.513, "structure_is_by_analogy": true}, {"formula": "Na3P", "space_group": "P6_3/mmc", "share_of_atoms": 0.082, "formation_energy_eV_per_atom": -0.469, "structure_is_from": "the Materials Project"}], "energy_above_that_mixture_meV_per_atom": 3}, "structure": {"cell": {"a": 4.401, "b": 10.048, "c": 13.753}, "sites": [["Na", "4a", 0, 0, 0], ["Na", "4c", 0, 0.0116, 0.25], ["Na", "8f", 0, 0.3002, 0.1074], ["P", "4c", 0, 0.7165, 0.25], ["P", "8f", 0, 0.3973, 0.6159]], "relaxed_in": "r²SCAN", "before_relaxation": {"source": "a calculated one from the Open Quantum Materials Database", "space_group": "Cmcm", "cell": {"a": 4.413, "b": 10.051, "c": 13.73}, "sites": [["Na", "4a", 0, 0, 0], ["Na", "4c", 0, 0.011, 0.25], ["Na", "8f", 0, 0.3009, 0.1061], ["P", "4c", 0, 0.7176, 0.25], ["P", "8f", 0, 0.397, 0.6152]]}}, "notes_on_the_results": {"notes": ["Through its 4 P, Na1 shares edges with 10 Na, and corners with 8 Na (Na–P–Na 141°). Through its 7 P, Na2 shares faces with 4 Na, edges with 10 Na, and corners with 12 Na. Through its 6 P, Na3 shares a face with 1 Na, edges with 13 Na, and corners with 10 Na (Na–P–Na 132 to 148°).", "The relaxed crystal is itself among the listed phases, one built by analogy with a form of K₄P₃.", "No lower state came from starting with parallel or opposed spins.", "Its electrons could fill whole bands, but these overlap the next by at least 1.59 eV."]}, "run_times": {"relaxation_and_ground_state": ["The learned potential PET-MAD, first guess at the structure, which DFT may not use (14 atoms): 12 s on 4 vCPUs (AMD EPYC).", "r²SCAN single point, 3 runs (14 atoms): from 6 s (128 k-points, light settings) to 19 s (120 k-points, light settings) on 4 vCPUs, summing to 37 s.", "r²SCAN single point, 8 runs: from 7 s (14 atoms, 288 k-points) to 14 s (28 atoms, 60 k-points, spin-polarised, light settings) on 16 vCPUs (AMD EPYC), summing to 73 s.", "r²SCAN relaxation (14 atoms, 180 k-points, 5 steps): 7 s on 16 vCPUs (AMD EPYC).", "r²SCAN single point with band energies (14 atoms, 160 k-points, bands at 147 k-points): 12 s on 16 vCPUs (AMD EPYC).", "Together these used 28 vCPU-minutes."]}}